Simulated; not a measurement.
{"formula": "In3Se", "space_group": "Cmmm", "property": "plasma frequency and Fermi velocity", "method": {"name": "r²SCAN+rVV10", "program": "The DFT code and BoltzTraP2 26.3.1", "known_error": "In our tests on 28 metals, its plasma frequencies missed the measured ones by 13% in the median and were mostly too high, most of all in the magnets Fe and FeSn, at 1.7 and 2.6 times the measured."}, "notes": ["BoltzTraP2 interpolated the bands from 812 irreducible k-points. The sums over the Fermi surface are at 300 K, without spin–orbit coupling. The plasma frequency is Drude's, unscreened. All electrons are taken to have one mean free path λ, which isn't calculated. Correlations that make electrons heavier are left out."], "structure": {"cell": {"a": 6.042, "b": 9.061, "c": 3.875}, "sites": [["In", "2a", 0, 0, 0], ["In", "4j", 0, 0.2689, 0.5], ["Se", "2b", 0.5, 0, 0]], "relaxed_in": "r²SCAN+rVV10", "starting_structure": "a calculated one from the Alexandria database"}, "values": {"plasma_frequency_eV": 5.57, "rms_fermi_velocity_1e5_m_per_s": 9.27, "resistivity_times_mean_free_path_1e-16_ohm_m2": 15.4, "lowest_plasma_frequency_eV": 5.27, "highest_plasma_frequency_eV": 5.96, "resistivity_times_mean_free_path_along_best_axis_1e-16_ohm_m2": 13.2, "resistivity_times_mean_free_path_along_worst_axis_1e-16_ohm_m2": 18.0}, "ground_state": {"method": "r²SCAN+rVV10", "program": "dft", "energy_above_hull_meV_per_atom": 76, "magnetic_order": "none"}, "notes_on_the_results": {"notes": ["The plasma frequency is 5.96 eV along b, 5.45 along c and 5.27 along a, with a root mean square of 5.57. On their own k-mesh, these sums have 0.37 states per eV and atom at the Fermi level.", "The resistivity times λ is 13.2 × 10⁻¹⁶ Ω m² along b, 15.7 along c and 18.0 along a, with a harmonic mean of 15.4."]}, "run_times": {"this_property": ["r²SCAN+rVV10 single point with band energies (4 atoms, 420 k-points, bands at 120 k-points): 9 s on 4 vCPUs (AMD EPYC).", "r²SCAN+rVV10 single point with band energies, 4 runs (4 atoms, 420 k-points): from 6 s (bands at 310 k-points) to 9 s (bands at 812 k-points) on 16 vCPUs (AMD EPYC), summing to 30 s.", "BoltzTraP2, band interpolation and Boltzmann transport, 3 runs (4 atoms, 4 bands): from 8 s (120 irreducible k-points) to 12 s (812 irreducible k-points) on 4 vCPUs (AMD EPYC), summing to 28 s.", "Together these used 10 vCPU-minutes."]}}